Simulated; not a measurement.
{"formula": "Ag2ZnGa8", "space_group": "C2/m", "property": "Bader charges", "method": {"name": "r²SCAN, with Bader's analysis of the density", "program": "our DFT code", "known_error": "In our tests on over 100 crystals, our DFT code's and VASP's mean charges of an element differed by 0.01 e in the median, and by about 0.3 e at most, in perchlorates, where our DFT code's match a calculation with all the electrons."}, "notes": ["Sites are numbered by element in the order of the structure's list, and are given only where an element's atoms differ by 0.05 e or more.", "A Bader charge is not an oxidation state: in a salt it's usually smaller, and in an alloy it also counts how the atoms share the space.", "Our own script averages the atoms' charges, and gives any maximum of the density on a bond between two like atoms of a non-metal or metalloid to those atoms.", "Electrons between the atoms, as in an electride, count as an atom's unless the density has a maximum there."], "values": {"mean_charges_e": {"Ag": -0.27, "Zn": 0.14, "Ga": 0.05}, "charges_of_unlike_sites_e": {"Ga1": 0.06, "Ga2": 0.14, "Ga3": 0.0}, "mean_basin_volumes_Å3": {"Ag": 20.6, "Zn": 14.2, "Ga": 18.9}}, "structure": {"cell": {"a": 11.023, "b": 8.207, "c": 4.658, "beta": 101.6}, "sites": [["Ag", "4i", 0.1297, 0, 0.5613], ["Zn", "2a", 0, 0, 0], ["Ga", "4i", 0.2501, 0, 0.1243], ["Ga", "4i", 0.3751, 0, 0.686], ["Ga", "8j", 0.0646, 0.2885, 0.7833]], "relaxed_in": "r²SCAN", "starting_structure": "a calculated one from the Alexandria database"}, "ground_state": {"method": "r²SCAN", "program": "our DFT code", "energy_above_hull_meV_per_atom": 102, "magnetic_order": "none"}, "run_times": {"this_property": ["Our DFT code, r²SCAN single point with Bader charges (11 atoms, 432 k-points): 14 s on 16 vCPUs (AMD EPYC)."]}}